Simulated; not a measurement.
{"formula": "Zr2Co12P7", "space_group": "P-6", "property": "magnetic moments under pressure", "method": {"name": "r²SCAN, from cells of slightly less and more volume with the shape and atoms relaxed, at 0 K", "program": "dft", "known_error": "In our tests of r²SCAN on three strongly magnetic metals, the net moment's fall with pressure was within 12% of the measured one in two of them, but three times too small in YFe₂, and in 29 crystals whose d ln m/d ln V was 1 or more, another meta-GGA found no magnetic order in half, and typically differed by a factor of two in the rest."}, "notes": ["The remaining notes are on the crystal's structure and ground state.", "r²SCAN can give a metal moments that are too large, or that the real one lacks, and can choose the wrong order."], "values": {"log_moment_slope_with_log_volume": 1.08, "hydrostatic_bulk_modulus_GPa": 230}, "structure": {"cell": {"a": 8.836, "c": 3.546}, "sites": [["Zr", "1a", 0, 0, 0], ["Zr", "1d", "1/3", "2/3", 0.5], ["Co", "3j", 0.1027, 0.3958, 0], ["Co", "3j", 0.3921, 0.2136, 0], ["Co", "3k", 0.0507, 0.7698, 0.5], ["Co", "3k", 0.5348, 0.1003, 0.5], ["P", "1e", "2/3", "1/3", 0], ["P", "3j", 0.0775, 0.6281, 0], ["P", "3k", 0.2588, 0.0419, 0.5]], "relaxed_in": "r²SCAN", "starting_structure": "a calculated one from the Materials Project"}, "ground_state": {"method": "r²SCAN", "program": "dft", "energy_above_hull_meV_per_atom": 0, "magnetic_order": "ferromagnetic"}, "notes_on_the_results": {"notes": ["With 2% less and more volume (steps of 0.02 in ln V), and the shape and atoms relaxed, in the same magnetic order, the pressure changes by +4.83 and −4.39 GPa, which is a bulk modulus of 230 GPa. Each 1% of volume changes a by 0.31% and c by 0.38%.", "The integral of the spin density's size, which is 0.45 μB per atom, changes by −2.04% when squeezed and by +2.29% when stretched, so d ln m/d ln V is 1.08. The net moment changes by −0.107 and +0.129 μB per formula unit."]}, "run_times": {"this_property": ["r²SCAN relaxation in a fixed cell, 5 runs (21 atoms, 504 k-points, spin-polarised): from 75 s (1 step) to 3.5 min (4 steps) on 16 vCPUs (AMD EPYC), summing to 10 min."]}}